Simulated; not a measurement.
{"formula": "MgNiCm2O6", "space_group": "R-3", "property": "magnetic ground state among collinear orders", "method": {"name": "r²SCAN+U (U = 2.4 eV on Ni)", "program": "dft", "known_error": "On oxides and halides with a U in our tests, it told rightly whether a magnet has a net moment or is an antiferromagnet in 158 of 184, missed measured ordered moments by 0.3 μB on average, and gave an order to 10 of 11 that really have none."}, "notes": ["The moments are spins alone, and a site's is that within a sphere whose radius is about 0.4 of its atom's shortest bond.", "The values with spin–orbit coupling rest on a further run, with no atom moved and the spins started along c. All the others leave it out.", "Nearly all the compounds of Cm from which the hull is built are copies of like elements' compounds, so a missing competing phase is likelier than usual.", "In our tests on oxides, the gap in r²SCAN with a U missed measured ones by 0.5 eV on average, and was about as often too wide as too narrow.", "With spin–orbit coupling a gap in r²SCAN+U is usually too narrow, so it needn't be nearer the real one than the gap without."], "caution": "Some of these results are doubtful; see the notes after them.", "structure": {"cell": {"a": 5.458, "c": 12.856}, "sites": [["Mg", "3a", 0, 0, 0], ["Ni", "3b", 0, 0, 0.5], ["Cm", "6c", 0, 0, 0.2533], ["O", "18f", 0.0183, 0.437, 0.2488]], "relaxed_in": "r²SCAN+U (U = 2.4 eV on Ni)", "starting_structure": "a guess, made by putting other elements into another crystal's structure, with its cell estimated from like compounds, by learned potentials and a fit to DFT's volumes"}, "values": {"magnetic_order": "antiferromagnetic", "kind_of_order_is_decided_in_this_method": true, "net_moment_μB_per_formula_unit": 0.0, "site_moments_μB": {"Cm": [6.39, -6.39]}, "with_spin_orbit": {"sizes_of_spin_moments_μB": {"Cm": 6.21}}, "without_it_on_the_same_k_points": {"sizes_of_spin_moments_μB": {"Cm": 6.39}}, "list_of_orders": [{"order": "the ground state's order (spins opposed in all of the Cm–Cm pairs at 3.76 Å, all at 3.86 Å and none at 5.32 Å)", "energy_meV_per_magnetic_atom": -12.9}, {"order": "spins opposed in 2/3 of the Cm–Cm pairs at 3.76 Å, 2/3 at 3.86 Å and 2/3 at 5.32 Å", "energy_meV_per_magnetic_atom": -7.9}, {"order": "spins opposed in all of the Cm–Cm pairs at 3.76 Å, none at 3.86 Å and all at 5.32 Å", "energy_meV_per_magnetic_atom": -7.6}, {"order": "spins opposed in 2/3 of the Cm–Cm pairs at 3.76 Å, 1/3 at 3.86 Å and 1/3 at 5.32 Å", "energy_meV_per_magnetic_atom": -6.1}, {"order": "parallel spins", "energy_meV_per_magnetic_atom": 0}]}, "ground_state": {"method": "r²SCAN+U", "program": "dft", "energy_above_hull_meV_per_atom": 51}, "notes_on_the_results": {"notes": ["By their coarse meshes of k-points, the list's energies can be several meV off.", "Spins are opposed in all of the Cm–Cm pairs at 3.76 Å and in all at 3.86 Å. The spins form alternating (101) layers, 2.2 Å apart. The pairs that O bridges at over 140° are Cm–O–Cm at 5.32 Å (163°), all parallel.", "This is the lowest state found from eight collinear starts. The list's distances and energies, per Cm, are from rougher runs with fewer k-points, on the structure relaxed from parallel spins. With the full k-points, and relaxed only where that promised a gain, this state lies 12.9 meV per Cm below parallel spins. Relaxing this order promised next to no gain, so its structure is the one to which the parallel start relaxed. The list leaves out further states, from −5.1 up."]}}